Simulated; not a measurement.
{"formula": "Eu2Ni2Si", "space_group": "Immm", "property": "magnetic ground state among collinear orders", "method": {"name": "r²SCAN", "program": "dft", "known_error": "On compounds whose moments are Eu's in our tests, it told rightly whether a magnet has a net moment or is an antiferromagnet in 40 of 65, gave a net moment to 25 of the 51 antiferromagnets, and gave moments to all 6 that have no magnetic order. Its competing phases and elements may have used any of our builds. Put on one zero, their energies agreed within 0.13 meV per atom in nine of ten, but about one magnetic run in fifty ended in another state."}, "notes": ["The moments are spins alone, and a site's is that within a sphere whose radius is about 0.4 of its atom's shortest bond.", "The polarisation is averaged over about 0.1 eV.", "Eu's filled 4f levels lie too high, and can add states of one spin at the Fermi level, so the polarisation may be far too large.", "r²SCAN puts Eu's filled 4f levels too high, which narrows the gap of a compound of divalent Eu or closes it, and its volume can be 5% too small.", "In our tests r²SCAN made most magnetic metals' net moments too large, a few by over half. A weak moment can be several times too large, and even a large one may not be real."], "caution": "Some of these results are doubtful; see the notes after them.", "values": {"magnetic_order": "ferromagnetic", "kind_of_order_is_decided_in_this_method": true, "net_moment_μB_per_formula_unit": 14.01, "magnetisation_T": 1.68, "site_moments_μB": {"Eu": 6.78, "Ni": -0.14, "Si": -0.04}, "spin_polarisation_at_fermi_level_percent": 37, "list_of_orders": [{"order": "parallel spins", "energy_meV_per_magnetic_atom": 0}, {"order": "spins opposed in none of the Eu–Eu pairs at 3.48 Å, all at 3.52 Å and all at 5.70 Å", "energy_meV_per_magnetic_atom": 15.7}, {"order": "spins opposed in half of the Eu–Eu pairs at 3.48 Å, none at 3.52 Å and none at 5.70 Å", "energy_meV_per_magnetic_atom": 25}, {"order": "spins opposed in half of the Eu–Eu pairs at 3.48 Å, none at 3.52 Å and all at 5.70 Å", "energy_meV_per_magnetic_atom": 27}, {"order": "spins opposed in all of the Eu–Eu pairs at 3.48 Å, all at 3.52 Å and all at 5.70 Å", "energy_meV_per_magnetic_atom": 48}]}, "structure": {"cell": {"a": 3.976, "b": 5.289, "c": 9.218}, "sites": [["Eu", "4i", 0, 0, 0.3092], ["Ni", "4g", 0, 0.2356, 0], ["Si", "2b", 0, 0.5, 0.5]], "relaxed_in": "r²SCAN", "starting_structure": "a calculated one from the Alexandria database"}, "ground_state": {"method": "r²SCAN", "program": "dft", "energy_above_hull_meV_per_atom": 43}, "notes_on_the_results": {"notes": ["By their coarse meshes of k-points, the list's energies can be several meV off.", "The crystal lies 43 meV per atom above another structure of this formula, one built by analogy with a form of Ni₂Al₂Si, in space group P-3m1.", "This is the lowest state found from 11 collinear starts. The list's distances and energies, per Eu, are from rougher runs with fewer k-points, on the structure relaxed from parallel spins. With the two compared states relaxed and with the full k-points, the best other state lies 15.0 meV per Eu higher. The list leaves out further states, from +30 up."]}}